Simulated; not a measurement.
{"formula": "CsRb2ZrCl8", "space_group": "P2/m", "property": "orbital make-up of the electronic states", "method": {"name": "r²SCAN+rVV10, with Löwdin's projections of the states", "program": "our DFT code", "known_error": "In our tests on 61 crystals, our DFT code and VASP agreed within 0.05 eV on a centre and 1 point on a share nine times in ten, but another choice of orbitals often changes a share by 10 to 60% of itself, and typically moves a centre by 0.1 eV, or by 0.3 for an early metal's d and 0.7 for a metal's p."}, "notes": ["Our DFT code projects the states on free atoms' orbitals, made orthogonal by Löwdin's method, and our own script averages over energy, so counts and shares are approximate.", "A shell's centre is the mean energy of the middle 80% of its filled states, over all its element's atoms, and its marks are the means around their 10% and 90% points. Its count includes its share of the bonds, so a formally empty shell has one too.", "Energies are from the valence-band top, and states are counted down to −17 eV. A shell may have gaps between its marks, so its centre is a mean and needn't be a level. Weight in a distant band can pull a mark far out, and the centre too.", "The shares of the highest filled and the lowest empty state are means over any states that are degenerate with them. Those within 0.3 eV can differ, since a flatter band nearby can outweigh that state.", "The rest of the states lies in shells that aren't named, such as most elements' outer s, or in no orbital, as between the atoms. Most metals' empty p shells aren't projected on, so their neighbours' counts and shares take in part of that weight.", "The empty d shell of Cs isn't projected on, so the other atoms' shares take in part of that weight.", "These states are calculated without spin–orbit coupling, which would split Cs 5p and Rb 4p.", "The remaining notes are on the crystal's structure and ground state.", "r²SCAN+rVV10 can choose the wrong magnetic order, or give one to a crystal that really has none."], "caution": "The crystal's structure or ground state is in some doubt; see the notes after the results.", "values": {"filled_shells": {"Cs 5p": {"electrons_per_atom": 6.0, "centre_eV": -6.84, "lower_mark_eV": -6.9, "upper_mark_eV": -6.8}, "Rb 4p": {"electrons_per_atom": 6.0, "centre_eV": -9.18, "lower_mark_eV": -9.3, "upper_mark_eV": -9.1}, "Zr 4d": {"electrons_per_atom": 2.4, "centre_eV": null, "lower_mark_eV": null, "upper_mark_eV": -2.6}, "Cl 3p": {"electrons_per_atom": 5.5, "centre_eV": -2.18, "lower_mark_eV": -3.6, "upper_mark_eV": -1.2}}, "shares_within_0.3_eV_of_the_valence_band_top_percent": {"Cl 3p": 97, "the rest": 3}, "shares_within_0.3_eV_of_the_conduction_band_bottom_percent": {"Cl 3p": 97, "the rest": 3}, "shares_of_the_highest_filled_state_percent": {"Cl 3p": 97, "the rest": 3}, "shares_of_the_lowest_empty_state_percent": {"Cl 3p": 97, "the rest": 3}}, "structure": {"cell": {"a": 5.73, "b": 7.007, "c": 9.324, "beta": 107.1}, "sites": [["Cs", "1a", 0, 0, 0], ["Rb", "2n", 0.3571, 0.5, 0.689], ["Zr", "1c", 0, 0, 0.5], ["Cl", "2m", 0.3572, 0, 0.7286], ["Cl", "2n", 0.2315, 0.5, -0.0009], ["Cl", "4o", 0.1774, 0.2493, 0.3768]], "relaxed_in": "r²SCAN+rVV10", "starting_structure": "a calculated one from the Alexandria database"}, "ground_state": {"method": "r²SCAN+rVV10", "program": "our DFT code", "energy_above_hull_meV_per_atom": 48, "magnetic_order": "antiferromagnetic"}, "notes_on_the_results": {"notes": ["Part of Zr 4d lies far down, among the s bands, which pull its lower mark down to −13.0 eV, and can pull its centre too, which comes out at −4.11 eV, so neither is given as a value.", "The highest energy at which Cs 5p holds most of the states is −6.72 eV, and the next band begins 2.65 eV above that. The highest energy at which Rb 4p holds most of the states is −9.07 eV, and the next band begins 2.15 eV above that.", "The remaining notes are on the crystal's structure and ground state.", "Where a spin is spread over several atoms, as here, the gap in r²SCAN+rVV10 was typically about half of HSE06's in our tests."]}, "run_times": {"this_property": ["Our DFT code, r²SCAN+rVV10 single point with density of states (24 atoms, 48 k-points, 280-point k-mesh for the density of states, spin-polarised): 2.0 min on 16 vCPUs (Intel Xeon)."]}}